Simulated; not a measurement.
{"material": "amorphous Si₁₈Ge₁₃Se₄₇Te₂₂", "nominal_atomic_percent": {"Ge": 13.0, "Se": 47.0, "Si": 18.0, "Te": 22.0}, "how_its_cells_were_made": "A learned potential (a NEP) cooled 6 melts of about 100 atoms (starting temperature 1200 K) at 0.7 K/ps, under 0.3 GPa, and another, PET-MAD, annealed them. VASP, in r²SCAN+rVV10 without spin, then relaxed each glass's atoms and volume at 0 K. The melts were cooled under a load, which was chosen to bring six trial glasses near their measured densities. So fast a quench leaves more disorder than a real glass has, and the composition may really crystallise or unmix.", "cell": "Number 5 of 6. One cell's values scatter about the glass's.", "atoms_in_the_cell": {"Ge": 13, "Se": 47, "Si": 18, "Te": 22}, "structure": {"method": "A learned potential's quench, last relaxed in r²SCAN+rVV10 by our DFT code.", "cubic_cell_side_angstrom": 14.766, "positions_angstrom": {"Ge": [[7.61, 8.4, 6.91], [13.39, 12.43, 11.88], [4.94, 9.18, 12.35], [1.1, 10.15, 3.31], [12.96, 13.14, 8.57], [5.69, 13.44, 10.84], [14.51, 5.41, 7.53], [5.35, 11.83, 7.5], [14.02, 12.03, 0.7], [0.52, 0.56, 10.64], [12.02, 9.67, 0.26], [2.73, 10.69, 10.48], [2.07, 7.81, 6.16]], "Se": [[11.82, 13.56, 10.56], [3.2, 12.07, 8.46], [3.04, 4.73, 0.85], [1.36, 1.87, 14.09], [8.91, 11.06, 0.16], [0.78, 13.52, 4.84], [4.73, 1.71, 13.35], [0.55, 2.18, 5.52], [3.59, 7.95, 13.98], [2.76, 1.38, 10.53], [5.02, 7.01, 3.09], [10.82, 8.63, 13.06], [10.18, 1.53, 11.1], [8.44, 7.31, 1.04], [10.81, 5.16, 6.17], [8.09, 12.17, 3.67], [6.45, 3.52, 1.64], [12.92, 5.45, 9.3], [8.05, 8.12, 9.16], [9.33, 4.58, 9.24], [2.61, 4.85, 12.03], [8.17, 2.19, 13.94], [3.05, 0.61, 2.94], [11.77, 1.77, 4.76], [6.8, 2.08, 10.29], [12.22, 1.67, 14.22], [6.12, 5.32, 13.19], [0.14, 14.54, 8.43], [1.26, 8.02, 2.27], [7.26, 8.74, 12.56], [10.29, 5.03, 13.31], [12.34, 2.22, 8.19], [7.77, 13.65, 12.27], [3.76, 0.61, 6.66], [0.71, 13.52, 12.16], [5.85, 9.91, 1.3], [2.67, 11.55, 2.12], [0.48, 7.6, 7.92], [13.99, 2.53, 11.1], [13.8, 4.74, 14.32], [11.57, 13.55, 6.7], [4.58, 3.82, 4.43], [10.24, 14.64, 1.73], [4.35, 8.78, 10.14], [8.08, 1.28, 4.07], [0.3, 14.1, 1.05], [8.81, 1.26, 7.38]], "Si": [[7.23, 11.7, 1.58], [11.7, 3.84, 14.71], [2.8, 2.61, 12.47], [7.61, 9.18, 0.0], [8.08, 1.07, 11.92], [3.93, 5.72, 13.71], [11.31, 4.28, 8.18], [10.16, 1.65, 3.15], [1.71, 13.53, 2.73], [10.35, 6.97, 14.51], [2.15, 0.6, 5.07], [4.76, 4.83, 2.36], [8.17, 14.25, 2.68], [11.01, 1.01, 6.79], [14.12, 2.67, 13.38], [8.9, 2.34, 9.43], [6.2, 3.27, 14.15], [5.29, 5.92, 5.08]], "Te": [[10.54, 9.31, 8.86], [1.93, 10.37, 5.76], [4.32, 11.68, 12.66], [12.96, 8.21, 5.18], [10.64, 8.22, 3.75], [5.29, 13.63, 5.54], [1.89, 4.06, 6.79], [11.94, 12.58, 14.02], [14.74, 9.86, 14.17], [9.67, 9.94, 6.31], [7.22, 12.03, 9.21], [13.89, 10.0, 11.14], [12.21, 7.11, 1.52], [1.43, 6.23, 4.16], [13.32, 10.57, 8.29], [7.66, 5.97, 5.78], [6.26, 13.95, 1.08], [13.4, 11.07, 3.05], [4.13, 6.64, 7.21], [5.68, 9.78, 5.84], [10.65, 4.0, 2.25], [13.2, 5.42, 5.15]]}}, "density": {"method": "The volume that VASP's r²SCAN+rVV10 gave after the learned potential's quench.", "known_error": "It was about 4% under the measured density in 32 chalcogenide glasses and films.", "g_per_cm3": 4.11}, "thermal_conductivity": {"method": "Calculated by the harmonic theory of Allen and Feldman, in r²SCAN+rVV10 without spin, by our plane-wave PAW DFT code. That relaxed the cell's atoms again at its volume, to 0.003 eV/Å, and found its force constants by perturbation theory, at 300 eV and Γ. They were interpolated to 4×4×4 wavevectors, with the long-ranged forces of the Born charges. A mode's diffusivity sums its couplings to the others by the heat flux, and we gave that sum's delta function a Gaussian's standard deviation of 0.4 meV, which is four spacings of the lower half of the modes. The modes have Bose–Einstein statistics, and the structure is frozen at every temperature. Anharmonicity, the long free paths of sound waves, any electrons' heat and a film's interfaces are left out.", "known_error": "It usually reads low, and it failed its check on changes. For about 35 chalcogenide glasses and films at room temperature, it gave a median of about 0.75 of the measured value, and 0.6 to 1.15 for eight in ten. Most bulk selenides read about 0.7, as did Ge₂Sb₂Te₅, the best-measured film, while one laboratory's films and two Te-rich glasses mostly read high. It followed the changes among bulk Ge–Ga–Se glasses, but among like tellurides it did worse than assuming none. Other temperatures are unchecked, and many such glasses soften or crystallise below 600 K.", "at_300_k_w_per_m_k": 0.14, "along_x_y_and_z_at_300_k_w_per_m_k": [0.131, 0.156, 0.132], "by_temperature_w_per_m_k": {"100 K": 0.123, "150 K": 0.131, "200 K": 0.135, "250 K": 0.138, "300 K": 0.14, "400 K": 0.142, "500 K": 0.142, "600 K": 0.143}}, "dielectric_response": {"method": "Perturbation theory in r²SCAN+rVV10 by our DFT code, on one shifted k-point, with the ions' part from the harmonic modes at Γ. One soft mode can dominate that part in a cell.", "known_error": "These weren't checked against measurements, and defect levels in a quenched cell's gap can inflate them. In 99 chalcogenide cells the electronic constant was a median 6% above that of a method in VASP, and the static one 9%. In this cell, the program warned that the k-points may be too few for this response.", "electronic_dielectric_constant": 7.11, "static_dielectric_constant": 12.6, "mean_born_charges_e": {"Ge": 2.09, "Se": -1.34, "Si": 2.44, "Te": -0.36}}, "run_times": ["r²SCAN+rVV10 relaxation, perturbation theory with a field and Allen–Feldman sums in our DFT code (100 atoms): 1,206 s on 16 vCPUs (AMD EPYC)."]}